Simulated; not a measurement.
{"formula": "Ta3NbV4O20", "space_group": "Pm", "property": "refractive index and optical absorption", "method": {"name": "r²SCAN by independent particles, moved to HSE06's gap, without excitons, local fields, phonons or spin–orbit coupling", "program": "dft", "known_error": "In our tests on 54 crystals with direct gaps over 1.2 eV, it missed the refractive index measured below the gap by 3% on average, while Abbe numbers were about a quarter too high, and absorption near the edge was often only half the measured."}, "notes": ["The onsets share the error of HSE06's gap. In our tests on 25 oxides of early transition metals to which it gave 2 to 4 eV, HSE06 missed the measured gap, mostly an edge of absorption, by 0.4 eV on average, and was usually too wide.", "The remaining notes are on the crystal's structure and ground state.", "In our tests on thirteen oxides of pentavalent V, the gap in r²SCAN was from 13% narrower than the measured one to 30% wider, and more often wider."], "structure": {"cell": {"a": 6.975, "b": 5.552, "c": 11.898, "beta": 90.06}, "sites": [["Ta", "1a", 0, 0, 0], ["Ta", "1a", 0.1834, 0, 0.5006], ["Ta", "1b", 0.498, 0.5, 0.6179], ["Nb", "1b", 0.6863, 0.5, 0.1178], ["V", "1a", 0.3704, 0, 0.2138], ["V", "1a", 0.8108, 0, 0.7136], ["V", "1b", 0.3107, 0.5, 0.9049], ["V", "1b", 0.8698, 0.5, 0.4054], ["O", "1a", 0.0179, 0, 0.6369], ["O", "1a", 0.1627, 0, 0.1357], ["O", "1a", 0.3119, 0, 0.3552], ["O", "1a", 0.8668, 0, 0.8549], ["O", "1b", 0.3692, 0.5, 0.7643], ["O", "1b", 0.5161, 0.5, 0.9826], ["O", "1b", 0.6619, 0.5, 0.4818], ["O", "1b", 0.8139, 0.5, 0.264], ["O", "2c", 0.1815, 0.2503, 0.9351], ["O", "2c", 0.3401, 0.2501, 0.5598], ["O", "2c", 0.4982, 0.2486, 0.1834], ["O", "2c", 0.6828, 0.2496, 0.6825], ["O", "2c", 0.84, 0.2501, 0.0591], ["O", "2c", 0.9975, 0.2505, 0.4365]], "relaxed_in": "r²SCAN", "starting_structure": "a calculated one from the Materials Project"}, "values": {"refractive_index_at_long_wavelengths": 2.06, "electronic_permittivity": 4.23, "refractive_index_at_589_nm": 2.15, "refractive_index_at_589_nm_by_polarisation": {"at 16° from a": 2.14, "at 16° from c": 2.14, "along b": 2.16}, "birefringence_at_long_wavelengths": 0.021, "birefringence_at_589_nm": 0.021, "abbe_number": 16, "onset_of_direct_absorption_at_1_per_μm_eV": 3.9, "onset_above_band_gap_eV": 0.43, "onset_of_direct_absorption_at_10_per_μm_eV": 4.2, "direct_absorption_at_589_nm_per_μm": 0, "efficiency_of_an_ideal_solar_cell_0.5_μm_thick_by_direct_absorption_percent": 0.4}, "ground_state": {"method": "r²SCAN", "program": "dft", "energy_above_hull_meV_per_atom": 0, "magnetic_order": "none"}, "notes_on_the_results": {"notes": ["Every transition is moved up by 0.98 eV, which makes the least direct gap 3.50 eV, as in HSE06. The band gap in HSE06 is 3.47 eV, and without phonons nothing is absorbed between the two.", "The transition across r²SCAN's least direct gap, at Γ, is weak: its Kane energy 2|p|²/m is 0.02 eV, as a mean over polarisations. The first transition at that point whose mean Kane energy is 1 eV or more lies 0.65 eV higher.", "Direct absorption that is under 1 per μm, but can still matter in a thick piece, begins at the least direct gap of 3.50 eV.", "Some polarisation reaches 1 per μm at 3.73 eV, and at 3.95 eV all of them do, a spread of 0.22 eV. The first polarisation lies nearly perpendicular to the ab plane and the last along b, 90° apart.", "Up to 10 eV, the mean ε₂, smoothed by 0.1 eV, has peaks of 7.1 at 5.7 eV and 3.9 at 8.7 eV."]}, "run_times": {"this_property": ["HSE06 single point with band energies (28 atoms, 24 k-points, bands at 5 k-points): 54 s on 16 vCPUs (Intel Xeon 6975P-C).", "r²SCAN single point with independent-particle optics (28 atoms, 40 k-points, 246 bands, k·p interpolation between the k-points): 2.7 min on 4 vCPUs (Intel Xeon).", "r²SCAN single point with independent-particle optics (28 atoms, 40 k-points, 1 k-point for the optics, 87 empty bands): 39 s on 16 vCPUs (AMD EPYC).", "Together these used 35 vCPU-minutes."]}}